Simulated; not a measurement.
{"series": "Adatoms on fcc Co(111)", "what_changes": "the adatom", "about": "These values are gathered from the members' own records, and the series may have further members that aren't given here. A pair of members is compared in the methods that have both. The methods disagree on it if two put it in opposite orders, each by more than any stated margin, and it's otherwise too close to tell if one is within that margin. Signs are counted likewise. A percentage is null where the mean size is within the margin. Agreement between methods doesn't show that they're right.", "quantities": [{"quantity": "barrier for hopping, in the easiest direction, in eV", "methods_and_checks": ["Plane-wave PAW in the DFT code. Sites and paths were searched on a learned potential that was corrected to each member's first method, and were converged in every semilocal one, while any hybrid's values are single points. A barrier for hopping is the highest saddle on the lowest route that was found from the adatom's lowest site to a copy of it, less that site's energy. On flat faces, mostly of metals, r²SCAN+rVV10's barriers have a median error of 26% against 87 measurements, which misses our mark of 20%."], "members": [{"member": "H", "RPBE": 0.158, "r²SCAN+rVV10": 0.181}, {"member": "B", "RPBE": 0.114, "r²SCAN+rVV10": 0.176}, {"member": "C", "RPBE": 0.265, "r²SCAN+rVV10": 0.187}, {"member": "N", "note": "Its own record lists a doubt.", "RPBE": 0.437, "r²SCAN+rVV10": 0.329}, {"member": "O", "RPBE": 0.31, "r²SCAN+rVV10": 0.294}, {"member": "F", "RPBE": 0.134, "r²SCAN+rVV10": 0.285}, {"member": "Na", "note": "Its own record lists a doubt.", "RPBE": 0.004, "r²SCAN+rVV10": 0.007}, {"member": "Mg", "RPBE": 0.027, "r²SCAN+rVV10": 0.053}, {"member": "Al", "RPBE": 0.05, "r²SCAN+rVV10": 0.144}, {"member": "Si", "RPBE": 0.053, "r²SCAN+rVV10": 0.115}, {"member": "P", "note": "Its own record lists a doubt.", "RPBE": 0.105, "r²SCAN+rVV10": 0.146}, {"member": "S", "RPBE": 0.185, "r²SCAN+rVV10": 0.184}, {"member": "Cl", "RPBE": 0.129, "r²SCAN+rVV10": 0.205}, {"member": "Ti", "RPBE": 0.174, "r²SCAN+rVV10": 0.087}, {"member": "V", "note": "Its own record lists a doubt.", "RPBE": 0.226, "r²SCAN+rVV10": 0.115}, {"member": "Cr", "note": "Its own record lists a doubt.", "RPBE": 0.088, "r²SCAN+rVV10": 0.056}, {"member": "Fe", "RPBE": 0.103, "r²SCAN+rVV10": 0.047}, {"member": "Co", "RPBE": 0.128, "r²SCAN+rVV10": 0.046}, {"member": "Ni", "RPBE": 0.138, "r²SCAN+rVV10": 0.067}, {"member": "Cu", "RPBE": 0.063, "r²SCAN+rVV10": 0.058}, {"member": "Zn", "RPBE": 0.043, "r²SCAN+rVV10": 0.074}, {"member": "Ga", "RPBE": 0.043, "r²SCAN+rVV10": 0.153}, {"member": "Ge", "RPBE": 0.049, "r²SCAN+rVV10": 0.113}, {"member": "Y", "RPBE": 0.046, "r²SCAN+rVV10": 0.026}, {"member": "Zr", "RPBE": 0.175, "r²SCAN+rVV10": 0.094}, {"member": "Nb", "RPBE": 0.284, "r²SCAN+rVV10": 0.192}, {"member": "Mo", "RPBE": 0.343, "r²SCAN+rVV10": 0.262}, {"member": "Ru", "RPBE": 0.106, "r²SCAN+rVV10": 0.036}, {"member": "Pd", "RPBE": 0.088, "r²SCAN+rVV10": 0.08}, {"member": "Ag", "RPBE": 0.036, "r²SCAN+rVV10": 0.04}, {"member": "In", "RPBE": 0.021, "r²SCAN+rVV10": 0.049}, {"member": "Sn", "RPBE": 0.046, "r²SCAN+rVV10": 0.092}, {"member": "Sb", "RPBE": 0.06, "r²SCAN+rVV10": 0.117}, {"member": "Hf", "RPBE": 0.166, "r²SCAN+rVV10": 0.082}, {"member": "Ta", "RPBE": 0.284, "r²SCAN+rVV10": 0.207}, {"member": "Re", "note": "Its own record lists a doubt.", "RPBE": 0.293, "r²SCAN+rVV10": 0.036}, {"member": "Ir", "RPBE": 0.154, "r²SCAN+rVV10": 0.03}, {"member": "Pt", "RPBE": 0.138, "r²SCAN+rVV10": 0.067}, {"member": "Au", "RPBE": 0.073, "r²SCAN+rVV10": 0.084}, {"member": "Bi", "RPBE": 0.052, "r²SCAN+rVV10": 0.107}], "agreement": {"margin": 0.02, "r²SCAN+rVV10 against RPBE": {"on_each_member's_sign": {"agree": 39, "disagree": 0, "too_close_to_tell": 1}, "on_each_pair's_order": {"agree": 417, "disagree": 150, "too_close_to_tell": 213}, "mean_difference": -0.0167, "mean_absolute_difference_as_percent_of_the_mean_size": 47.4, "mean_absolute_difference_in_changes_between_members_as_percent_of_their_mean_size": 79.9}}}, {"quantity": "adsorption energy, in eV", "methods_and_checks": ["Plane-wave PAW in the DFT code. Sites and paths were searched on a learned potential that was corrected to each member's first method, and were converged in every semilocal one, while any hybrid's values are single points. An adsorption energy is from the clean slab and the free atom, and is negative where the atom binds. Against 26 measured adsorption energies of metal atoms, nearly all on metals, r²SCAN+rVV10's median error is 26% (0.53 eV; always guessing the measured median gives 15%), and it binds too strongly in 21. That misses our mark of 10%."], "members": [{"member": "H", "RPBE": -2.703, "r²SCAN+rVV10": -3.057}, {"member": "B", "RPBE": -5.089, "r²SCAN+rVV10": -5.632}, {"member": "C", "RPBE": -6.396, "r²SCAN+rVV10": -6.596}, {"member": "N", "note": "Its own record lists a doubt.", "RPBE": -5.118, "r²SCAN+rVV10": -5.205}, {"member": "O", "RPBE": -5.222, "r²SCAN+rVV10": -5.756}, {"member": "F", "RPBE": -3.945, "r²SCAN+rVV10": -4.596}, {"member": "Na", "note": "Its own record lists a doubt.", "RPBE": -1.964, "r²SCAN+rVV10": -2.497}, {"member": "Mg", "RPBE": -1.633, "r²SCAN+rVV10": -2.461}, {"member": "Al", "RPBE": -3.159, "r²SCAN+rVV10": -4.074}, {"member": "Si", "RPBE": -4.342, "r²SCAN+rVV10": -5.129}, {"member": "P", "note": "Its own record lists a doubt.", "RPBE": -4.28, "r²SCAN+rVV10": -4.94}, {"member": "S", "RPBE": -4.727, "r²SCAN+rVV10": -5.482}, {"member": "Cl", "RPBE": -3.258, "r²SCAN+rVV10": -4.043}, {"member": "Ti", "RPBE": -4.893, "r²SCAN+rVV10": -5.174}, {"member": "V", "note": "Its own record lists a doubt.", "RPBE": -4.042, "r²SCAN+rVV10": -4.31}, {"member": "Cr", "note": "Its own record lists a doubt.", "RPBE": -2.432, "r²SCAN+rVV10": -2.826}, {"member": "Fe", "RPBE": -3.508, "r²SCAN+rVV10": -4.304}, {"member": "Co", "RPBE": -3.457, "r²SCAN+rVV10": -4.119}, {"member": "Ni", "RPBE": -3.347, "r²SCAN+rVV10": -3.923}, {"member": "Cu", "RPBE": -2.553, "r²SCAN+rVV10": -3.438}, {"member": "Zn", "RPBE": -0.951, "r²SCAN+rVV10": -1.866}, {"member": "Ga", "RPBE": -2.673, "r²SCAN+rVV10": -3.578}, {"member": "Ge", "RPBE": -3.803, "r²SCAN+rVV10": -4.711}, {"member": "Y", "RPBE": -4.682, "r²SCAN+rVV10": -5.677}, {"member": "Zr", "RPBE": -5.785, "r²SCAN+rVV10": -6.296}, {"member": "Nb", "RPBE": -5.361, "r²SCAN+rVV10": -5.709}, {"member": "Mo", "RPBE": -3.524, "r²SCAN+rVV10": -3.59}, {"member": "Ru", "RPBE": -4.281, "r²SCAN+rVV10": -5.162}, {"member": "Pd", "RPBE": -2.881, "r²SCAN+rVV10": -3.952}, {"member": "Ag", "RPBE": -1.985, "r²SCAN+rVV10": -2.886}, {"member": "In", "RPBE": -2.452, "r²SCAN+rVV10": -3.313}, {"member": "Sn", "RPBE": -3.428, "r²SCAN+rVV10": -4.395}, {"member": "Sb", "RPBE": -3.284, "r²SCAN+rVV10": -4.149}, {"member": "Hf", "RPBE": -5.702, "r²SCAN+rVV10": -6.586}, {"member": "Ta", "RPBE": -6.119, "r²SCAN+rVV10": -6.797}, {"member": "Re", "note": "Its own record lists a doubt.", "RPBE": -3.949, "r²SCAN+rVV10": -4.569}, {"member": "Ir", "RPBE": -5.087, "r²SCAN+rVV10": -6.053}, {"member": "Pt", "RPBE": -4.459, "r²SCAN+rVV10": -5.477}, {"member": "Au", "RPBE": -2.611, "r²SCAN+rVV10": -3.662}, {"member": "Bi", "RPBE": -2.999, "r²SCAN+rVV10": -3.793}], "agreement": {"margin": 0.02, "r²SCAN+rVV10 against RPBE": {"on_each_member's_sign": {"agree": 40, "disagree": 0}, "on_each_pair's_order": {"agree": 724, "disagree": 46, "too_close_to_tell": 10}, "mean_difference": -0.692, "mean_absolute_difference_as_percent_of_the_mean_size": 18.2, "mean_absolute_difference_in_changes_between_members_as_percent_of_their_mean_size": 20.5}}}]}